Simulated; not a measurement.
{"formula": "SrCd2Sb2", "space_group": "P-3m1", "property": "relaxed structure and ground state", "method": {"name": "revPBE+D3", "program": "dft", "in_general": "The crystal is relaxed with density functional theory in a plane-wave PAW code, using revPBE+D3, with spin. That is revPBE, a GGA functional, with the D3(BJ) correction for dispersion forces. DFT starts from a learned potential's guess (PET-MAD or PET-OMat) where that lies near the starting structure, and from the starting structure too where the guess goes far. A few collinear magnetic orders are tried wherever a moment survives, and the relaxation keeps the starting symmetry unless such an order lowers it. All this is at 0 K, for perfectly ordered crystals, without zero-point energy, spin–orbit coupling or a Hubbard U."}, "values": {"volume_Å3_per_atom": 29.3, "density_g_per_cm3": 6.3, "formation_energy_eV_per_atom": -0.464, "band_gap_eV": 0.14, "least_direct_gap_eV": 0.25, "magnetic_order": "none"}, "structure": {"cell": {"a": 4.693, "c": 7.68}, "sites": [["Sr", "1a", 0, 0, 0], ["Cd", "2d", "1/3", "2/3", 0.3693], ["Sb", "2d", "1/3", "2/3", 0.7551]], "relaxed_in": "revPBE+D3", "starting_structure": "a measured one from the Crystallography Open Database", "before_relaxation": {"space_group": "P-3m1", "cell": {"a": 4.709, "c": 7.822}, "sites": [["Sr", "1a", 0, 0, 0], ["Cd", "2d", "1/3", "2/3", 0.3692], ["Sb", "2d", "1/3", "2/3", 0.7492]]}}, "measured": ["Measured at an unlisted temperature: a = 4.709 Å and c = 7.822 Å (Zeitschrift für Naturforschung B 33, 382, 1978; COD 7221362). The relaxed volume is 2.5% smaller. In the measured cell, the relaxed fractional coordinates put every atom within 0.05 Å of its measured place."], "notes_on_the_results": {"notes": ["Relaxed SrCd₂Sb₂: space group P-3m1, 5 atoms in the primitive cell, 29.30 Å³ per atom, 6.30 g/cm³", "Neighbours: Sr has 6 Sb at 3.30 Å [octahedron]. Cd has 4 Sb (3 at 2.87 and 1 at 2.96 Å) and 3 Cd at 3.37 Å. Sb has 4 Cd (3 at 2.87 and 1 at 2.96 Å) and 3 Sr at 3.30 Å. The shortest Sr–Cd distance is 3.92 Å.", "Formation energy: −0.464 eV per atom, from fcc Sr (space group Fm-3m), hcp Cd (space group P6_3/mmc) and rhombohedral Sb (space group R-3m).", "Magnetism: no moments survive from a start with parallel spins.", "Band gap (revPBE+D3): 0.14 eV, indirect, from Γ to a point near k = (0, 0, 0.2). At their nearest, the two edges' k-points lie 0.17 Å⁻¹ apart. The least direct gap is 0.25 eV, at a point near k = (0, 0, 0.1). Here k is in the reciprocal axes of the conventional cell."]}, "run_times": {"this_calculation": ["revPBE+D3 single point, 5 runs (5 atoms): from 7 s (75 k-points, spin-polarised) to 10 s (384 k-points) on 4 vCPUs (Intel Xeon), summing to 39 s.", "revPBE+D3 relaxation (5 atoms, 288 k-points, 5 steps): 15 s on 4 vCPUs (Intel Xeon).", "revPBE+D3 single point with band energies, 6 runs (5 atoms, 196 k-points): from 6 s (bands at 18 k-points) to 15 s (bands at 118 k-points) on 4 vCPUs (Intel Xeon), summing to 52 s.", "s-dftd3, D3 dispersion energies at several volumes (5 atoms): 1 s on 4 vCPUs (AMD EPYC).", "Together these used 7.1 vCPU-minutes."]}}